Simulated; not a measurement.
{"formula": "BaIn2Ga", "space_group": "Amm2", "property": "Bader charges", "method": {"name": "r²SCAN, with Bader's analysis of the density", "program": "our DFT code", "known_error": "In our tests on over 100 crystals, our DFT code's and VASP's mean charges of an element differed by 0.01 e in the median, and by about 0.3 e at most, in perchlorates, where our DFT code's match a calculation with all the electrons."}, "notes": ["Sites are numbered by element in the order of the structure's list, and are given only where an element's atoms differ by 0.05 e or more.", "A Bader charge is not an oxidation state: in a salt it's usually smaller, and in an alloy it also counts how the atoms share the space.", "Our own script averages the atoms' charges, and gives any maximum of the density on a bond between two like atoms of a non-metal or metalloid to those atoms.", "Electrons between the atoms, as in an electride, count as an atom's unless the density has a maximum there."], "values": {"mean_charges_e": {"Ba": 1.16, "In": -0.35, "Ga": -0.45}, "charges_of_unlike_sites_e": {"In1": -0.3, "In2": -0.36, "In3": -0.38}, "mean_basin_volumes_Å3": {"Ba": 28.1, "In": 30.0, "Ga": 26.6}}, "structure": {"cell": {"a": 7.49, "b": 5.096, "c": 12.009}, "sites": [["Ba", "2a", 0, 0, 0], ["Ba", "2b", 0.5, 0, 0.1949], ["In", "2a", 0, 0, 0.2939], ["In", "2b", 0.5, 0, 0.895], ["In", "4c", 0.2999, 0, 0.4861], ["Ga", "4c", 0.1848, 0, 0.7149]], "relaxed_in": "r²SCAN", "starting_structure": "a calculated one from the Alexandria database"}, "ground_state": {"method": "r²SCAN", "program": "our DFT code", "energy_above_hull_meV_per_atom": 127, "magnetic_order": "none"}, "run_times": {"this_property": ["Our DFT code, r²SCAN single point with Bader charges (8 atoms, 384 k-points): 41 s on 4 vCPUs (AMD EPYC)."]}}